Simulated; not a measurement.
{"formula": "CuAlSe2", "space_group": "I-42d", "property": "an insulator's quasiparticle gap, as photoemission measures it", "method": {"name": "G₀W₀, starting from the crystal as relaxed in r²SCAN", "program": "dft", "settings": {"start": "r²SCAN"}, "as_run": ["G₀W₀ from r²SCAN, by the DFT code, on the structure that r²SCAN relaxed in the DFT code, with the screening's full dependence on frequency and without spin–orbit coupling or phonons."], "by_quantity": ["band gap, least direct gap: G₀W₀ from r²SCAN"], "in_general": "One step of many-body perturbation theory corrects a starting functional's band edges for screened exchange and correlation. Excitons, phonons and spin–orbit coupling, which usually lower absorption edges, are left out. Started from r²SCAN it averaged 0.1 eV above 24 simple solids' measured gaps, and started from HSE06 0.3, scattering by 0.2. Those tests extrapolated the basis, where this calculation takes the DFT code's correction for it, and their errors needn't hold where compact d or f levels form a band edge. The DFT code calculates the quasiparticle levels. Our own scripts extrapolate them in k-points, apply the DFT code's correction for the incomplete basis, interpolate the corrections onto the crystal's denser bands, and for heavy atoms may estimate spin–orbit coupling from its effect in r²SCAN."}, "notes": ["G₀W₀ from r²SCAN, by the DFT code, on the structure that r²SCAN relaxed in the DFT code, with the screening's full dependence on frequency and without spin–orbit coupling or phonons."], "caution": "Some of these results are doubtful; see the notes after them.", "values": {"band_gap_by_G₀W₀_from_r²SCAN_in_eV": 2.44, "least_direct_gap_by_G₀W₀_from_r²SCAN_in_eV": 2.44, "excess_of_the_least_direct_gap_over_the_band_gap_by_G₀W₀_from_r²SCAN_in_eV": 0}, "structure": {"cell": {"a": 5.595, "c": 11.049}, "sites": [["Cu", "4a", 0, 0, 0], ["Al", "4b", 0, 0, 0.5], ["Se", "8d", 0.2526, 0.25, 0.125]], "relaxed_in": "r²SCAN", "starting_structure": "a measured one from the Crystallography Open Database"}, "notes_on_the_results": {"notes": ["Band gap by G₀W₀: 2.44 eV, direct, at Γ.", "In r²SCAN, G₀W₀'s two edge states lie 1.50 eV apart. With bare exact exchange in place of r²SCAN's exchange and correlation they would lie 10.7 eV apart, so screening takes back 8.3 eV. The quasiparticles' weights Z are 0.72 at the top and 0.80 at the bottom.", "Convergence: 75 k-points, with the screening and the empty bands cut off at 100 eV, give an unconverged 1.99 eV between the final edge states. Extrapolating the mesh, from 32 and 75 points, changes that by +0.01 eV. The DFT code's own correction for the incomplete basis, taken from two further runs on that finer mesh, one without it and one with it and with the program's own choice of bands and screening cutoff, changes those states' separation by +0.44 eV. The numerical error is about ±0.25 eV, mostly from the basis. That error's share from the basis isn't measured for this crystal, but is taken as 40% of the correction, and at least 0.25 eV.", "The compact d levels of Cu converge very slowly with the basis in GW, so where they form a band edge, the gap rests on the DFT code's correction for that basis, and may be off by a few tenths of an eV. Spin–orbit coupling changes r²SCAN's gap by under 0.02 eV."], "on_the_method": {"caveats": ["The compact d levels of Cu converge very slowly with the basis in GW, so where they form a band edge, the gap rests on the DFT code's correction for that basis, and may be off by a few tenths of an eV.", "The numerical error is about ±0.25 eV, mostly from the basis. That error's share from the basis isn't measured for this crystal, but is taken as 40% of the correction, and at least 0.25 eV."], "uncertainty_of_the_calculation": {"band gap": "0.25 eV"}}}, "run_times": {"this_calculation": ["G₀W₀@r²SCAN quasiparticle energies with their ground state (8 atoms, 32 k-points, 447 bands, 100 eV screening cutoff): 30 s on 4 vCPUs (Intel Xeon).", "G₀W₀@r²SCAN quasiparticle energies with their ground state (8 atoms, 75 k-points, 447 bands, 100 eV screening cutoff): 16 s on 16 vCPUs (AMD EPYC).", "G₀W₀@r²SCAN quasiparticle energies without the basis correction, with their ground state (8 atoms, 75 k-points, 447 bands, 100 eV screening cutoff): 53 s on 4 vCPUs (Intel Xeon).", "G₀W₀@r²SCAN quasiparticle energies with the basis correction, with their ground state (8 atoms, 75 k-points, 291 bands, 100 eV screening cutoff): 43 s on 4 vCPUs (Intel Xeon).", "r²SCAN single point with band energies, 2 runs (8 atoms, 75 k-points): 5 s (bands at 1 k-point) and 6 s (bands at 15 k-points) on 4 vCPUs (AMD EPYC).", "r²SCAN+SOC single point with band energies (8 atoms, 75 k-points, with a search for the band edges over many further k-points): 10 s on 16 vCPUs (AMD EPYC).", "Together these used 16 vCPU-minutes."]}}